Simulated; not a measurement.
{"formula": "Rb4LiNp3O12", "space_group": "I4/mmm", "property": "Bader charges", "method": {"name": "r²SCAN+U (U = 1 eV on Np), with Bader's analysis of the density", "program": "our DFT code", "known_error": "In our tests on over 100 crystals, our DFT code's and VASP's mean charges of an element differed by 0.01 e in the median, and by about 0.3 e at most, in perchlorates, where our DFT code's match a calculation with all the electrons."}, "notes": ["Sites are numbered by element in the order of the structure's list, and are given only where an element's atoms differ by 0.05 e or more.", "A Bader charge is not an oxidation state: in a salt it's usually smaller, and in an alloy it also counts how the atoms share the space.", "Our own script averages the atoms' charges, and gives any maximum of the density on a bond between two like atoms of a non-metal or metalloid to those atoms.", "The values leave out spin–orbit coupling.", "The remaining notes are on the crystal's structure and ground state.", "The ground state's moments on neptunium are the spins alone, without the orbital moments that spin–orbit coupling brings. The real moments on neptunium, and their order, may be quite different, or they may vanish.", "With spin–orbit coupling a gap in r²SCAN+U is usually too narrow, so it needn't be nearer the real one than the gap without.", "r²SCAN+U can choose the wrong magnetic order, or give one to a crystal that really has none.", "With a U, an order of the f orbitals can distort a crystal far more than it really does."], "values": {"mean_charges_e": {"Rb": 0.86, "Li": 0.94, "Np": 2.86, "O": -1.08}, "charges_of_unlike_sites_e": {"Np1": 2.94, "Np2": 2.82, "O1": -1.15, "O2": -0.99, "O3": -1.05, "O4": -1.12}, "mean_basin_volumes_Å3": {"Rb": 22.7, "Li": 4.3, "Np": 13.7, "O": 15.3}}, "structure": {"cell": {"a": 8.621, "c": 8.605}, "sites": [["Rb", "8f", 0.25, 0.25, 0.25], ["Li", "2a", 0, 0, 0], ["Np", "2b", 0, 0, 0.5], ["Np", "4c", 0, 0.5, 0], ["O", "4d", 0, 0.5, 0.25], ["O", "4e", 0, 0, 0.282], ["O", "8i", 0.2825, 0, 0], ["O", "8j", 0.2574, 0.5, 0]], "relaxed_in": "r²SCAN+U (U = 1 eV on Np)", "starting_structure": "a calculated one from the Alexandria database"}, "ground_state": {"method": "r²SCAN+U", "program": "our DFT code", "energy_above_hull_meV_per_atom": 13, "magnetic_order": "antiferromagnetic"}, "notes_on_the_results": {"notes": ["The remaining notes are on the crystal's structure and ground state.", "The crystal's relaxation began in space group Im-3m with 20 atoms in the primitive cell, and didn't keep that symmetry."]}, "run_times": {"this_property": ["Our DFT code, r²SCAN+U single point with Bader charges (20 atoms, 5×5×5 k-mesh, spin-polarised): 41 s on 16 vCPUs (Intel Xeon)."]}}